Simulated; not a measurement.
{"material": "amorphous SiO₂/largely crystalline HfO₂ with an oxide layer of 75% P and 25% Po", "family": "dipole layers between amorphous silica and largely crystalline hafnia", "design": {"dopant": "P", "codopant": "Po", "share": 25}, "added_cations_1e14_per_cm2": {"P": 5.44, "Po": 1.81}, "method": "Learned potentials made this structure. NEP89 quenched the two films, and PET-MAD relaxed them, and then, with every mass set to 25 u, melted the middle of the stack at 5000 K, held it at 3200 K for 4.5 ps, cooled it to 1400 K in 9 ps and then to 100 K, and relaxed it. r²SCAN at 500 eV (PAW, Γ point, dipole correction) then relaxed it for up to 12 steps, towards 0.12 eV/Å. Atoms tagged 0 stayed where the potentials put them, and those tagged 2 moved as one body. The undoped stacks' and crystalline oxides' values were calculated beforehand in the DFT code, with the same PAW files. A threshold shift is the vacuum step of a blank, which is the same stack with a layer of HfO₂, less this stack's. In trials with P alone, no chain of bonds joined the silica to the hafnia in 3 of 16 cells. The shift of such a cell is that of two separate faces with the oxide between them, and not of a bonded gate stack.", "check_against_measurements": "This method missed its check: for six elements, differences between mean shifts were 0.32 V off, where 0.25 was allowed and predicting no change gives 0.44. That supports a large change's direction, and not its size. The other quantities are unchecked. No measured shift was compared for P. No measured shift was compared for Po.", "limits": "There is no silicon channel, gate metal or fixed charge, and the layer was put at the interface by hand. The potentials have no explicit long-range electrostatics. PET-MAD's energies favour large dipoles more than r²SCAN's do, so it probably exaggerates differences between layers. The slab's free faces can set its gap. The melt's height is fixed by an assumed volume for each oxide, which the added thickness mostly repeats.", "note": "This is one small glass. Its step scatters from glass to glass by 0.6 to 1.2 V, depending on the layer, so only the mean of many is a prediction. A state's shares are as the DFT code divides it among the atoms, and another division would give other shares.", "zero_of_the_shifts": "The blank only adds HfO₂ to HfO₂, which should shift nothing, yet its vacuum step lies 0.26 ± 0.05 V from that of the stack with no layer, for an unknown cause. So the zero of these shifts is unsure by about that much, and those from the blank were mostly more negative than the measured ones.", "threshold_shift_of_all_cells_V": {"mean": -1.216, "standard_error": 0.086, "cells": 121, "mean_from_the_stack_with_no_layer": -0.967}, "r2SCAN": {"vacuum_step_hafnia_less_silica_eV": -0.006, "slab_gap_eV": 0.744, "highest_filled_state_shares": {"Si": 0.0, "O": 0.94, "Hf": 0.05, "P": 0.0, "Po": 0.0}, "lowest_empty_state_shares": {"Si": 0.01, "O": 0.44, "Hf": 0.01, "P": 0.02, "Po": 0.52}, "threshold_shift_V": -0.615, "largest_force_left_eV_per_angstrom": 0.102, "dopants": {"P": {"effective_coordination_number": 3.86, "oxygen_bond_angstrom": 1.537, "share_of_its_oxygens_on_Si": 0.26, "share_of_its_oxygens_on_Hf": 0.43}, "Po": {"effective_coordination_number": 3.12, "oxygen_bond_angstrom": 2.055, "share_of_its_oxygens_on_Si": 0.25, "share_of_its_oxygens_on_Hf": 0.12}}, "Si_O_Si_bridges": 43, "oxygens_on_one_Si": 10, "O_O_bonds": 0}, "structure_from_the_learned_potentials": {"cell_angstrom": [10.5, 10.5, 30.0], "elements": "Si O O Si Si O O O O Si O O O Si O Si O Si O O O O Si O Si Si Si Si O O Si O O O Si Si Si Si O O O O Si O O O Si O O O O O O O O Si O O O O O O O O O Si O Si O Si O Si O O O Hf O O Hf O Hf Hf Hf O O Hf Hf O Hf O O O Hf O Hf O O O O O Hf Hf O O Hf O Hf O O O O O O Hf Hf O O Hf O O O O O Hf O Hf O O O Hf O Hf O O O Hf Hf O O Hf O O O O O O O P P O O O Po O O O P O O O P P O O O Po O P O O O", "tags": "011110101110101011011100011100110011010010000101001111111101111000100001212211212121211222211211112122212211112111122122121122222212211212112121111111111111111111111111111", "positions_angstrom": [[6.169, 8.598, 8.423], [0.769, 0.338, 11.27], [10.0, 3.214, 9.584], [9.884, 10.106, 10.86], [8.732, 6.182, 11.921], [3.147, 6.063, 6.663], [3.229, 4.683, 13.328], [7.966, 6.501, 5.92], [5.361, 8.099, 9.822], [10.011, 8.545, 13.274], [0.204, 1.026, 18.062], [3.481, 0.656, 8.083], [7.694, 5.842, 13.157], [1.668, 5.991, 7.354], [9.897, 7.069, 12.616], [1.436, 3.488, 6.054], [5.398, 8.57, 14.814], [1.412, 1.518, 12.154], [7.749, 8.847, 8.614], [4.078, 7.332, 16.562], [5.033, 1.244, 10.106], [3.228, 5.045, 10.586], [9.06, 3.06, 6.4], [9.16, 4.525, 7.044], [2.323, 1.757, 8.271], [10.454, 4.038, 10.902], [4.085, 4.898, 11.96], [2.165, 6.214, 10.338], [2.502, 4.258, 5.041], [5.231, 5.897, 5.263], [8.804, 7.838, 9.362], [9.103, 4.661, 11.518], [0.892, 1.212, 8.792], [1.892, 6.64, 8.833], [4.544, 7.723, 11.216], [1.674, 10.105, 14.31], [6.396, 6.218, 6.407], [4.749, 9.628, 13.773], [6.425, 4.864, 7.344], [9.197, 1.808, 7.433], [1.075, 8.978, 13.302], [5.918, 7.503, 7.263], [6.14, 3.351, 6.767], [2.119, 2.193, 6.718], [5.834, 2.175, 7.837], [2.974, 2.726, 9.439], [3.899, 4.96, 5.691], [3.273, 9.989, 14.317], [10.445, 3.09, 5.46], [4.702, 3.563, 6.018], [2.903, 7.532, 10.992], [2.989, 1.62, 11.813], [0.794, 5.437, 10.771], [0.695, 2.973, 11.916], [5.001, 6.275, 11.906], [3.961, 2.31, 10.707], [4.799, 3.457, 11.545], [9.09, 0.719, 9.95], [7.493, 2.953, 5.885], [7.362, 3.37, 13.615], [8.172, 7.023, 10.648], [10.021, 8.773, 9.916], [1.314, 1.104, 13.725], [9.209, 6.753, 8.251], [0.376, 6.528, 6.433], [5.028, 0.92, 8.502], [9.226, 9.589, 12.268], [9.854, 1.72, 8.916], [5.696, 10.062, 8.002], [9.309, 6.097, 6.803], [1.32, 4.409, 7.414], [7.091, 5.827, 16.827], [7.443, 10.228, 23.141], [5.843, 6.283, 20.621], [2.189, 2.493, 24.907], [5.693, 3.864, 23.431], [9.11, 6.462, 20.634], [1.886, 1.232, 20.479], [3.945, 6.448, 24.534], [2.081, 8.561, 18.074], [2.193, 3.863, 23.434], [5.74, 10.024, 19.228], [9.192, 9.114, 23.434], [7.074, 0.712, 20.187], [5.696, 5.302, 24.958], [7.618, 2.48, 20.776], [0.515, 7.578, 20.754], [7.441, 7.702, 22.95], [0.445, 6.449, 24.534], [0.44, 7.701, 22.95], [9.193, 7.744, 24.907], [4.148, 8.707, 19.381], [2.44, 9.973, 19.443], [5.695, 0.052, 24.957], [2.285, 6.729, 17.698], [5.506, 1.3, 18.117], [0.584, 6.263, 18.95], [9.311, 3.766, 21.281], [2.19, 7.742, 24.909], [7.476, 8.798, 19.191], [2.192, 9.113, 23.435], [7.445, 6.449, 24.533], [3.938, 7.701, 22.951], [8.044, 0.586, 17.664], [0.443, 1.2, 24.532], [0.443, 10.227, 23.144], [0.475, 2.55, 20.842], [5.768, 8.844, 21.336], [4.273, 0.505, 20.33], [1.078, 2.862, 16.476], [0.439, 2.451, 22.948], [0.407, 9.346, 19.709], [3.71, 5.956, 19.123], [9.357, 5.121, 19.214], [7.428, 7.718, 20.875], [9.193, 0.052, 24.957], [3.936, 2.451, 22.948], [5.368, 4.753, 19.395], [0.445, 4.978, 23.144], [2.194, 0.051, 24.958], [2.186, 3.617, 21.34], [5.69, 2.494, 24.903], [2.327, 8.96, 21.288], [3.893, 7.362, 20.816], [2.196, 5.301, 24.959], [3.943, 1.2, 24.532], [9.19, 2.494, 24.903], [3.943, 4.977, 23.144], [5.691, 7.744, 24.906], [9.193, 3.865, 23.432], [5.902, 5.073, 17.554], [7.444, 1.2, 24.53], [3.942, 10.227, 23.144], [9.419, 1.33, 20.433], [3.026, 0.9, 17.914], [5.692, 9.115, 23.433], [3.697, 2.268, 20.873], [7.438, 2.453, 22.947], [5.547, 3.363, 21.126], [9.124, 10.143, 19.232], [9.194, 5.302, 24.957], [9.058, 8.95, 21.319], [7.444, 4.98, 23.142], [6.629, 7.343, 16.478], [7.209, 5.024, 15.396], [6.912, 2.183, 16.143], [5.635, 0.52, 13.795], [0.09, 2.423, 17.555], [8.045, 4.65, 14.147], [3.972, 3.062, 18.867], [9.525, 8.52, 14.833], [0.969, 9.831, 15.743], [1.509, 4.254, 14.786], [9.66, 8.993, 17.329], [4.764, 8.93, 12.302], [9.14, 2.686, 16.953], [10.473, 8.633, 16.141], [9.517, 4.539, 14.428], [2.403, 5.226, 16.172], [2.12, 6.515, 21.129], [4.164, 1.89, 17.772], [8.268, 1.393, 16.407], [8.855, 0.821, 15.198], [0.762, 7.331, 16.177], [5.471, 9.41, 17.174], [5.621, 2.408, 14.629], [0.143, 3.412, 18.803], [5.305, 8.17, 16.343], [8.482, 5.841, 17.608], [7.488, 3.993, 19.446], [4.176, 2.505, 16.339]]}, "structure_after_r2SCAN": {"cell_angstrom": [10.5, 10.5, 30.0], "elements": "Si O O Si Si O O O O Si O O O Si O Si O Si O O O O Si O Si Si Si Si O O Si O O O Si Si Si Si O O O O Si O O O Si O O O O O O O O Si O O O O O O O O O Si O Si O Si O Si O O O Hf O O Hf O Hf Hf Hf O O Hf Hf O Hf O O O Hf O Hf O O O O O Hf Hf O O Hf O Hf O O O O O O Hf Hf O O Hf O O O O O Hf O Hf O O O Hf O Hf O O O Hf Hf O O Hf O O O O O O O P P O O O Po O O O P O O O P P O O O Po O P O O O", "tags": "011110101110101011011100011100110011010010000101001111111101111000100001212211212121211222211211112122212211112111122122121122222212211212112121111111111111111111111111111", "positions_angstrom": [[6.169, 8.598, 8.423], [0.783, 0.35, 11.216], [10.012, 3.22, 9.542], [9.897, 10.115, 10.82], [8.769, 6.232, 11.85], [3.147, 6.063, 6.663], [3.315, 4.673, 13.24], [7.966, 6.501, 5.92], [5.351, 8.074, 9.769], [10.043, 8.56, 13.193], [0.237, 1.081, 17.828], [3.481, 0.656, 8.083], [7.766, 5.885, 13.096], [1.668, 5.991, 7.354], [9.971, 7.095, 12.502], [1.436, 3.488, 6.054], [5.464, 8.61, 14.518], [1.41, 1.536, 12.1], [7.749, 8.847, 8.614], [4.151, 7.38, 16.28], [5.035, 1.241, 10.098], [3.328, 5.072, 10.492], [9.06, 3.06, 6.4], [9.16, 4.525, 7.044], [2.323, 1.757, 8.271], [10.464, 4.045, 10.856], [4.161, 4.925, 11.884], [2.209, 6.201, 10.321], [2.502, 4.258, 5.041], [5.231, 5.897, 5.263], [8.818, 7.864, 9.34], [9.11, 4.726, 11.38], [0.892, 1.212, 8.792], [1.892, 6.64, 8.833], [4.544, 7.745, 11.166], [1.702, 10.128, 14.225], [6.396, 6.218, 6.407], [4.756, 9.723, 13.595], [6.425, 4.864, 7.344], [9.197, 1.808, 7.433], [1.1, 9.013, 13.204], [5.918, 7.503, 7.263], [6.14, 3.351, 6.767], [2.119, 2.193, 6.718], [5.834, 2.175, 7.837], [2.997, 2.751, 9.399], [3.899, 4.96, 5.691], [3.299, 10.026, 14.21], [10.445, 3.09, 5.46], [4.702, 3.563, 6.018], [2.905, 7.521, 10.986], [2.987, 1.684, 11.769], [0.879, 5.39, 10.779], [0.668, 2.976, 11.882], [5.046, 6.321, 11.861], [3.984, 2.338, 10.672], [4.865, 3.473, 11.477], [9.078, 0.726, 9.934], [7.493, 2.953, 5.885], [7.524, 3.38, 13.386], [8.158, 7.087, 10.619], [10.051, 8.798, 9.853], [1.332, 1.134, 13.668], [9.209, 6.753, 8.251], [0.376, 6.528, 6.433], [5.028, 0.92, 8.502], [9.224, 9.591, 12.205], [9.854, 1.72, 8.916], [5.696, 10.062, 8.002], [9.309, 6.097, 6.803], [1.32, 4.409, 7.414], [7.17, 5.862, 16.592], [7.526, 10.439, 22.803], [5.94, 6.437, 20.312], [2.272, 2.704, 24.568], [5.776, 4.075, 23.093], [9.187, 6.652, 20.359], [1.96, 1.374, 20.165], [4.028, 6.658, 24.196], [2.105, 8.59, 17.865], [2.276, 4.074, 23.096], [5.818, 10.147, 18.884], [9.275, 9.325, 23.096], [7.108, 0.886, 19.86], [5.778, 5.513, 24.619], [7.694, 2.618, 20.471], [0.637, 7.708, 20.451], [7.524, 7.913, 22.612], [0.528, 6.66, 24.196], [0.523, 7.912, 22.611], [9.276, 7.955, 24.569], [4.23, 8.848, 19.02], [2.502, 10.115, 19.125], [5.777, 0.263, 24.619], [2.369, 6.77, 17.494], [5.525, 1.37, 17.711], [0.678, 6.308, 18.73], [9.42, 3.97, 20.908], [2.273, 7.953, 24.571], [7.524, 8.918, 18.886], [2.275, 9.324, 23.097], [7.527, 6.66, 24.195], [4.02, 7.912, 22.612], [8.09, 0.588, 17.377], [0.526, 1.411, 24.194], [0.526, 10.438, 22.805], [0.564, 2.691, 20.529], [5.826, 9.017, 20.994], [4.325, 0.655, 19.955], [1.111, 2.814, 16.179], [0.522, 2.662, 22.609], [0.498, 9.515, 19.485], [3.793, 6.07, 18.87], [9.425, 5.24, 19.014], [7.486, 7.862, 20.563], [9.276, 0.263, 24.619], [4.019, 2.662, 22.61], [5.442, 4.88, 19.134], [0.527, 5.189, 22.806], [2.276, 0.262, 24.62], [2.265, 3.773, 20.985], [5.773, 2.705, 24.565], [2.448, 9.126, 20.955], [4.004, 7.55, 20.51], [2.278, 5.512, 24.621], [4.026, 1.411, 24.194], [9.273, 2.705, 24.565], [4.026, 5.188, 22.806], [5.773, 7.954, 24.567], [9.276, 4.076, 23.093], [5.93, 5.158, 17.277], [7.526, 1.411, 24.192], [4.025, 10.438, 22.806], [9.47, 1.492, 20.174], [3.035, 1.039, 17.549], [5.775, 9.326, 23.095], [3.765, 2.402, 20.558], [7.521, 2.664, 22.609], [5.605, 3.516, 20.801], [9.191, 10.243, 19.034], [9.277, 5.513, 24.619], [9.076, 9.173, 20.973], [7.527, 5.19, 22.803], [6.707, 7.337, 16.101], [7.356, 4.902, 15.263], [6.97, 2.12, 15.81], [5.587, 0.636, 13.572], [0.105, 2.462, 17.287], [8.17, 4.628, 13.986], [4.039, 3.172, 18.525], [9.538, 8.519, 14.732], [0.994, 9.83, 15.642], [1.532, 4.227, 14.638], [9.715, 8.96, 17.215], [4.724, 9.04, 12.123], [9.172, 2.698, 16.664], [10.513, 8.617, 16.02], [9.662, 4.576, 14.218], [2.357, 5.224, 16.016], [2.242, 6.685, 20.851], [4.195, 2.006, 17.436], [8.331, 1.373, 16.118], [8.971, 0.815, 14.929], [0.803, 7.32, 15.976], [5.598, 9.433, 16.853], [5.681, 2.502, 14.378], [0.198, 3.509, 18.457], [5.393, 8.191, 16.044], [8.543, 5.95, 17.392], [7.546, 4.122, 19.147], [4.213, 2.636, 15.988]]}, "run_times": ["melt and quench of 2 cells with the learned potential PET-MAD, 64 runs (171 atoms): 2,550 to 6,141 s each on 4 vCPUs (AMD EPYC, Intel Xeon).", "r²SCAN relaxation, 126 runs (171 atoms): 370 to 3,231 s each on 16 vCPUs (AMD EPYC, Intel Xeon).", "HSE06 single point, 4 runs (171 atoms): 713 to 1,000 s each on 16 vCPUs (AMD EPYC)."]}